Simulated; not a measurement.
{"formula": "BaBiBS4", "space_group": "C2/m", "property": "point defect", "of": {"defect": "Sn on Bi's site"}, "method": {"name": "DD-RSH-CAM supercell at one k-point, with the atoms held where r²SCAN left them after a search in PBEsol, and corrected for its size", "program": "VASP 6.6.1, with our DFT code for the band gap and the permittivities, and pydefect 0.10.1 for the correction", "known_error": "Seventeen donors' levels were 0.19 eV from measured ones on average, but the six deeper than 0.1 eV were 0.4 off and the worst 1.7."}, "notes": ["VASP then ran DD-RSH-CAM on four of the defect's structures and on the perfect cell, with the atoms held. Those are the states that were stable in r²SCAN or might become so, and the hybrid hasn't tested any other charge. The valence-band top is the perfect cell's highest level, moved by r²SCAN's step from its k-point to the true top, and the gap of 3.3 eV is DD-RSH-CAM's by our DFT code. These values leave out spin–orbit coupling, which narrows the ground state's gap by 0.31 eV. DD-RSH-CAM's share of exact exchange falls from 100% at short range to 17% at long range, which is the inverse of the crystal's electronic permittivity, and is half way between at 0.4 Å.", "Only the nearest neighbours are listed, so longer bonds may be left out.", "The remaining notes are on the crystal's structure and ground state.", "Without spin–orbit coupling, the gap in r²SCAN of a compound of Pb, Bi or Po can be far wider than the real one, as it is in PbTe and Bi₂Te₃.", "With spin–orbit coupling a gap in r²SCAN is usually too narrow, so it needn't be nearer the real one than the gap without."], "values": {"host_band_gap_eV": 3.26, "stable_charges": [1, -1], "transition_levels": [{"charges": "+1/-1", "above_valence_band_eV": 1.56, "below_conduction_band_eV": 1.7}]}, "structure": {"cell": {"a": 15.173, "b": 6.269, "c": 7.676, "beta": 101.29}, "sites": [["Ba", "4i", 0.1805, 0, 0.1905], ["Bi", "4i", 0.4515, 0, 0.2419], ["B", "4i", 0.1041, 0, 0.656], ["S", "4i", 0.0348, 0, 0.82], ["S", "4i", 0.3397, 0, 0.9546], ["S", "8j", 0.1395, 0.2477, 0.5708]], "relaxed_in": "r²SCAN", "starting_structure": "a measured one from the Crystallography Open Database"}, "ground_state": {"method": "r²SCAN", "program": "our DFT code", "energy_above_hull_meV_per_atom": 0, "magnetic_order": "none"}, "notes_on_the_results": {"notes": ["Charges from +1 to −1 were calculated, in a supercell of 56 atoms whose images lie 9.9 Å apart. There, at one mean-value k-point, away from Γ, VASP relaxed ten defect structures with PBEsol, and then, with r²SCAN, the best at each charge that the defect held. A relaxation stops, often at its first step in the second functional, once it is predicted to gain under 4 meV more in the first or 8 meV in the second, and that gain is counted. One that runs out of steps may have up to 50 meV left. The size correction (after Kumagai and Oba) uses a static permittivity taken as 8 to over 200 by axis. In our DFT code's perturbation theory with r²SCAN a polar vibration is too near zero in frequency to fix the permittivity, and that vibration is taken as real and very soft.", "As the Fermi level rises through the gap, the defect's charge goes from +1 to −1. (+1/−1) lies 1.56 eV above the valence-band top and 1.70 eV below the conduction-band bottom. It takes more than one electron at once (negative U), and there the charge 0 lies 0.19 eV higher.", "Counting from the valence-band top, the study from r²SCAN's energies, in HSE06's gap of 2.8 eV, has (+1/−1) at 1.17 eV. That puts (+1/−1) 1.61 eV below HSE06's conduction-band bottom.", "At a charge of −1, it has 3 S at 2.51 to 2.69 Å, where Bi had 3 S at 2.51 to 2.69 Å. At a charge of +1, it has 5 S at 2.39 to 2.68 Å, where Bi had 3 S at 2.51 to 2.69 Å, and lies 0.5 Å off the site, and one S atom has moved 1.2 Å towards the defect's site."]}, "run_times": {"this_property": ["Our DFT code, r²SCAN DFPT permittivity and Born charges with their ground state (14 atoms, 48 k-points, further k-points of its own for the field's response): 34 s on 16 vCPUs (AMD EPYC).", "Our DFT code, RPA@r²SCAN dielectric matrix at one q-point with its ground state (14 atoms, 3 k-points, 1,493 empty bands, 150 eV screening cutoff): 40 s on 16 vCPUs (AMD EPYC).", "Our DFT code, DD-RSH-CAM single point (14 atoms, 30 k-points): 1.8 min on 16 vCPUs (AMD EPYC).", "Our DFT code, DD-RSH-CAM's screened stand-in single point with band energies (14 atoms, 30 k-points, bands at 5 k-points): 3.0 min on 16 vCPUs (AMD EPYC).", "Our DFT code, r²SCAN single point (14 atoms, 30 k-points): 9 s on 4 vCPUs (AMD EPYC).", "Our DFT code, HSE06 single point with band energies (14 atoms, 30 k-points, bands at 5 k-points): 3.0 min on 16 vCPUs (AMD EPYC).", "Our DFT code, r²SCAN single point with band energies (14 atoms, 64 k-points, bands at 4 k-points): 15 s on 4 vCPUs (AMD EPYC).", "Our DFT code, r²SCAN DFPT Γ-point phonons, permittivity and Born charges with their ground state (14 atoms, 48 k-points, further k-points of its own for the field's response): 59 s on 16 vCPUs (AMD EPYC).", "Our DFT code, r²SCAN DFPT Γ-point phonons with their ground state (14 atoms, 192 k-points): 82 s on 16 vCPUs (AMD EPYC).", "pydefect, finite-size charge corrections, 20 runs: 3 to 8 s each on 4 vCPUs (AMD EPYC), summing to 1.7 min.", "Its runs, timed or not, include those on the perfect crystal, and the semilocal search for the defect's structures."]}}